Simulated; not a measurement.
{"formula": "Au2SnSb", "space_group": "P4/mmm", "property": "Bader charges", "method": {"name": "r²SCAN, with Bader's analysis of the density", "program": "our DFT code", "known_error": "In our tests on over 100 crystals, our DFT code's and VASP's mean charges of an element differed by 0.01 e in the median, and by about 0.3 e at most, in perchlorates, where our DFT code's match a calculation with all the electrons."}, "notes": ["Sites are numbered by element in the order of the structure's list, and are given only where an element's atoms differ by 0.05 e or more.", "A Bader charge is not an oxidation state: in a salt it's usually smaller, and in an alloy it also counts how the atoms share the space.", "Our own script averages the atoms' charges, and gives any maximum of the density on a bond between two like atoms of a non-metal or metalloid to those atoms.", "Electrons between the atoms, as in an electride, count as an atom's unless the density has a maximum there.", "The values leave out spin–orbit coupling."], "values": {"mean_charges_e": {"Au": -0.67, "Sn": 0.78, "Sb": 0.56}, "charges_of_unlike_sites_e": {"Au1": -0.63, "Au2": -0.7}, "mean_basin_volumes_Å3": {"Au": 24.7, "Sn": 20.6, "Sb": 22.5}}, "structure": {"cell": {"a": 4.025, "c": 5.704}, "sites": [["Au", "1a", 0, 0, 0], ["Au", "1d", 0.5, 0.5, 0.5], ["Sn", "1b", 0, 0, 0.5], ["Sb", "1c", 0.5, 0.5, 0]], "relaxed_in": "r²SCAN", "starting_structure": "a calculated one from the Alexandria database"}, "ground_state": {"method": "r²SCAN", "program": "our DFT code", "energy_above_hull_meV_per_atom": 30, "magnetic_order": "none"}, "notes_on_the_results": {"notes": ["The remaining notes are on the crystal's structure and ground state.", "The crystal's relaxation began in space group Pmc2_1 with 8 atoms in the primitive cell, and ended within 0.03 Å of the higher symmetry of space group P4/mmm."]}, "run_times": {"this_property": ["Our DFT code, r²SCAN single point with Bader charges (4 atoms, 2,268 k-points): 22 s on 4 vCPUs (AMD EPYC)."]}}